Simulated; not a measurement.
{"formula": "TiAsSe4", "space_group": "C2/m", "property": "optical response and colour of a metal", "method": {"name": "r²SCAN+rVV10", "program": "dft", "known_error": "In our tests on 21 metals, its reflectance near 633 nm missed the measured one by 4 percentage points in the median, but by 19 to 28 in copper, TiN and AuAl₂, and in an earlier test by 38 in VN."}, "notes": ["The spectrum is that of independent particles, without local fields or spin–orbit coupling. The free electrons' damping isn't calculated, but taken as 0.1 eV. The transitions between bands are smeared by 0.1 eV, and their lifetimes, which would smooth peaks and dips, are left out.", "A reflectance is a flat surface's at normal incidence, and the colour is that of its mirror reflection in daylight. They and ε are means over polarisations. The film is free-standing and has that mean ε, and the sunlight is AM1.5G. The sphere is far smaller than the wavelength, and a value for a range is a mean over photon energy. The dip is the lowest clear local minimum from 390 to 750 nm, and its place is only rough.", "Local fields would change ε most for light polarised perpendicular to its layers.", "The lowest plasmon is taken as the first energy at which ε₁ rises through zero with an ε₂ under 2, or under 5 if that zero is sharp. The strongest peak of energy loss can lie far higher."], "values": {"unscreened_plasma_energy_of_free_electrons_eV": 2.98, "least_unscreened_plasma_energy_over_polarisations_eV": 1.42, "polarisation_of_plasmon_and_onset": "in the direction in which the crystal conducts best", "lowest_plasmon_eV": 7.42, "interband_onset_eV": null, "reflectance_percent": {"450 nm": 34, "550 nm": 37, "633 nm": 38, "650 nm": 38}, "permittivity_at_633_nm": {"ε1": 6.4, "ε2": 9.6}, "dip_in_reflectance": {"wavelength_nm": 510, "reflectance_percent": 32}, "interband_ε2": {"0.5 eV": 8.8, "0.75 eV": 9.9, "1 eV": 9.5, "1.25 eV": 13, "1.5 eV": 15, "2 eV": 9.8, "3 eV": 7.0, "5 eV": 13}, "colour_CIELAB": {"L*": 67, "a*": 4, "b*": 4, "C*": 6}, "sunlight_absorbed_by_an_opaque_piece_percent": 59, "daylight_through_a_10_nm_film_percent": 45, "width_of_hyperbolic_range_eV": 0.3, "absorption_of_a_small_sphere_in_water_um2_per_um3": {"400 to 700 nm": 12, "700 to 1350 nm": 5.9}, "mean_interband_ε2_from_800_to_2500_nm": 11}, "structure": {"cell": {"a": 13.733, "b": 3.512, "c": 6.466, "beta": 118.11}, "sites": [["Ti", "2a", 0, 0, 0], ["As", "2d", 0, 0.5, 0.5], ["Se", "4i", 0.1258, 0, 0.4461], ["Se", "4i", 0.3768, 0, 0.0445]], "relaxed_in": "r²SCAN+rVV10", "starting_structure": "a calculated one from the Alexandria database"}, "ground_state": {"method": "r²SCAN+rVV10", "program": "dft", "energy_above_hull_meV_per_atom": 73, "magnetic_order": "none"}, "notes_on_the_results": {"notes": ["The free electrons' plasma energy is 2.98 eV (4.1 along b, 2.7 at 11° from c and 1.4 at 39° from a). The plasmon is given for light polarised in the direction in which the crystal conducts best. That polarisation's ε₁ first rises through zero at 1.24 eV, but with an ε₂ of 13 that is too damped to count as a plasmon. The lowest zero that is sharp, or has little loss, is the plasmon at 7.42 eV.", "Up to 8 eV, the mean ε₂ of the transitions between bands has local peaks of 15 at 1.4 eV and 20 at 4.2 eV. For light polarised in the direction in which the crystal conducts best, the ε₂ of the transitions between bands is already over 1 at 0.3 eV, the lowest energy that is looked at, so no onset is given. A clear window, in which it stays under 1 just above the plasmon, is looked for only where the plasmon lies under 5 eV.", "At 633 nm, by axis, ε is 2.6 + 11i along b, 4.6 + 14i along c and 12 + 4.2i perpendicular to the bc plane. Depending on the polarisation, the reflectance runs from 32 to 43%, a contrast of 11 points.", "Between 0.5 and 5 eV, a small sphere of it in water absorbs with its most prominent peak at 2.32 eV, where its cross-section for each volume is 15 μm² per μm³ and ε is 0.65 + 10i for the polarisation that absorbs most. By 5 eV that cross-section has risen further, to 44. The sphere's plasmon needs ε₁ near −3.5 and a small ε₂.", "From 0.47 eV to 0.77 eV the crystal is hyperbolic: ε₁ is negative for one polarisation and positive for another, and in both larger in size than ε₂. The loss matters least at 0.64 eV, where ε is −32 + 15i along b and 9.4 + 4.7i at 45° from a. Its lower end is set by the positive ε₁, and just beyond it ε is 4.4 + 4.8i at 45° from a. Its upper end is set by the negative ε₁, and just beyond it ε is −14 + 15i along b."]}, "run_times": {"this_property": ["r²SCAN+rVV10 single point with independent-particle optics (6 atoms, 432 k-points, 91 bands, k·p interpolation between the k-points): 94 s on 4 vCPUs (AMD EPYC)."]}}